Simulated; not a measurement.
{"formula": "(H3O)HSO4", "space_group": "P2_12_12_1", "property": "electric field gradients and quadrupole couplings", "method": {"name": "r²SCAN+rVV10", "program": "dft", "known_error": "In our tests on 74 crystals, 83 quadrupole couplings of various elements lay typically 10% from the measured ones, and within 25% four times in five, though small ones can be far off."}, "notes": ["The gradients are for atoms at rest. Vzz is the tensor's principal value of largest size. A coupling is the size of eQVzz/h, for the isotope's tabulated quadrupole moment Q (Stone, IAEA, INDC(NDS)-0833, 2021). A site's number counts its element's sites in the structure's order.", "Our tests had no ²H. Where water or a CH₃, NH₃ or NH₄ group turns, a measured coupling is an average, and can be far smaller.", "The remaining notes are on the crystal's structure and ground state.", "In a crystal of molecules, the gap in r²SCAN+rVV10 was typically 35 to 45% narrower than by G₀W₀ in our tests."], "caution": "Some of these results are doubtful; see the notes after them.", "structure": {"cell": {"a": 6.904, "b": 6.402, "c": 7.901}, "sites": [["H", "4a", 0.1222, 0.0453, 0.4722], ["H", "4a", 0.138, 0.6497, 0.6819], ["H", "4a", 0.152, -0.0048, 0.0366], ["H", "4a", 0.1964, 0.1324, 0.6626], ["S", "4a", 0.1755, 0.5504, 0.3146], ["O", "4a", 0.0415, 0.5549, 0.174], ["O", "4a", 0.08, 0.52, 0.4784], ["O", "4a", 0.2083, 0.0199, 0.5708], ["O", "4a", 0.1933, 0.2697, 0.816], ["O", "4a", 0.1939, 0.6495, 0.7968]], "relaxed_in": "r²SCAN+rVV10", "starting_structure": "a calculated one from the Materials Project"}, "values": {"sites": {"H1": {"Vzz_1e21_V_per_m2": 2.94, "asymmetry": 0.14, "isotope": "2H", "quadrupole_coupling_size_MHz": 0.203, "highest_NQR_line_MHz": 0.16}, "H2": {"Vzz_1e21_V_per_m2": 3.33, "asymmetry": 0.12, "isotope": "2H", "quadrupole_coupling_size_MHz": 0.23, "highest_NQR_line_MHz": 0.179}, "H3": {"Vzz_1e21_V_per_m2": 2.51, "asymmetry": 0.18, "isotope": "2H", "quadrupole_coupling_size_MHz": 0.174, "highest_NQR_line_MHz": 0.138}, "H4": {"Vzz_1e21_V_per_m2": 1.98, "asymmetry": 0.17, "isotope": "2H", "quadrupole_coupling_size_MHz": 0.137, "highest_NQR_line_MHz": 0.109}, "S": {"Vzz_1e21_V_per_m2": 4.2, "asymmetry": 0.06, "isotope": "33S", "quadrupole_coupling_size_MHz": 7.04, "highest_NQR_line_MHz": 3.52}, "O1": {"Vzz_1e21_V_per_m2": 13.6, "asymmetry": 0.08, "Vzz_axis": "along its bonds to H and S", "isotope": "17O", "quadrupole_coupling_size_MHz": 8.39, "highest_NQR_line_MHz": 2.51}, "O2": {"Vzz_1e21_V_per_m2": 13.4, "asymmetry": 0.11, "Vzz_axis": "towards a neighbouring S", "isotope": "17O", "quadrupole_coupling_size_MHz": 8.29, "highest_NQR_line_MHz": 2.48}, "O3": {"Vzz_1e21_V_per_m2": -14.0, "asymmetry": 0.14, "Vzz_axis": "at 74° to the line to its nearest atom, an H", "isotope": "17O", "quadrupole_coupling_size_MHz": 8.65, "highest_NQR_line_MHz": 2.58}, "O4": {"Vzz_1e21_V_per_m2": 13.3, "asymmetry": 0.12, "Vzz_axis": "towards a neighbouring S", "isotope": "17O", "quadrupole_coupling_size_MHz": 8.23, "highest_NQR_line_MHz": 2.46}, "O5": {"Vzz_1e21_V_per_m2": -15.1, "asymmetry": 0.98, "isotope": "17O", "quadrupole_coupling_size_MHz": 9.33, "highest_NQR_line_MHz": 2.47}}}, "ground_state": {"method": "r²SCAN+rVV10", "program": "dft", "energy_above_hull_meV_per_atom": 0, "magnetic_order": "none"}, "notes_on_the_results": {"notes": ["By Löwdin's projections, O1's p orbital along the axis of Vzz holds 1.45 electrons, and the two across it 1.79 each on average; O3's p orbital along the axis of Vzz holds 1.92 electrons, and the two across it 1.52 each on average; O5's p orbital along the axis of Vzz holds 1.89 electrons, and the two across it 1.54 each on average. These counts move charge from anions to cations, so they compare only between sites with like neighbours, and to about 0.03 electron. In our tests such counts followed large changes of a gradient, but not always those of about 10%.", "Where the asymmetry is near 1, Vzz's sign and axis say little."]}, "run_times": {"this_property": ["r²SCAN+rVV10 single point with electric field gradients (40 atoms, 120 k-points): 12 s on 16 vCPUs (AMD EPYC).", "r²SCAN+rVV10 single point (40 atoms, 120 k-points): 18 s on 16 vCPUs (AMD EPYC).", "Together these used 8.0 vCPU-minutes."]}}